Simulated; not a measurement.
{"formula": "InV3O8", "space_group": "P1", "property": "effective masses", "method": {"name": "r²SCAN+U without spin–orbit coupling or phonons, as the bare bands' conductivity masses, averaged over each edge's carriers at 300 K", "program": "The DFT code and BoltzTraP2 26.3.1"}, "notes": ["A carrier's mass is the harmonic mean over directions.", "The distance to the next band is the least at one k-point, among the states within 0.1 eV of the edge.", "A density-of-states mass is that of one band with both spins which would hold as many carriers.", "Spin–orbit coupling on its heavy atoms can change the masses markedly.", "The moments are held in their order, which a real crystal may have lost at 300 K. Another order, even of nearly the same energy, can halve or double a heavy mass.", "These masses can depend strongly on the U, and with the same U two codes differed by a quarter in one of our tests. Real carriers in such a crystal may hop as small polarons, which are left out.", "Coordinates of k are in the reciprocal axes of the conventional cell.", "The remaining notes are on the crystal's structure and ground state.", "r²SCAN+U can choose the wrong magnetic order, or give one to a crystal that really has none.", "A U can give moments to a compound with one d electron that really has none, as it does the metal SrVO₃, and VO₂, whose ions really pair."], "caution": "Some of these results are doubtful; see the notes after them.", "structure": {"cell": {"a": 3.83, "b": 6.372, "c": 6.669, "alpha": 73.95, "beta": 89.73, "gamma": 72.76}, "sites": [["In", "1a", 0, 0, 0], ["V", "1a", 0.6109, 0.7723, 0.4014], ["V", "1a", 0.6499, 0.596, 0.9682], ["V", "1a", 0.9169, 0.167, 0.4214], ["O", "1a", 0.0674, 0.8628, 0.3628], ["O", "1a", 0.1934, 0.6276, 0.997], ["O", "1a", 0.4476, 0.1055, 0.3828], ["O", "1a", 0.565, 0.8722, 0.0656], ["O", "1a", 0.6637, 0.6689, 0.7095], ["O", "1a", 0.7458, 0.5009, 0.3748], ["O", "1a", 0.8506, 0.304, 0.0768], ["O", "1a", 0.9428, 0.1143, 0.6791]], "relaxed_in": "r²SCAN+U (U = 1 eV on V)", "starting_structure": "a calculated one from the Alexandria database"}, "values": {"electron_mass_mₑ": 5.3, "electron_masses_by_direction_mₑ": {"at 4° from the normal to the ab plane": 2.7, "at 8° from b": 8.2, "at 7° from the normal to the bc plane": 12}, "electron_density_of_states_mass_mₑ": 6.2, "effective_density_of_conduction_states_at_300_K_per_cm3": 3.9e+20, "conduction_bottom_at": "zone-boundary point k = (0.5, 0.5, 0.5)", "distance_to_the_next_conduction_band_of_its_spin_eV": 0.08, "distance_to_the_conduction_bottom_of_the_other_spin_eV": 0.21, "hole_mass_mₑ": 3.3, "hole_masses_by_direction_mₑ": {"at 18° from the normal to the ac plane": 1.9, "at 6° from a": 2.7, "normal to the ab plane": 36}, "hole_density_of_states_mass_mₑ": 2.5, "effective_density_of_valence_states_at_300_K_per_cm3": 1e+20, "valence_top_at": "zone-boundary point k = (0, 0, 0.5)", "distance_to_the_next_valence_band_of_its_spin_eV": 0.17, "distance_to_the_valence_top_of_the_other_spin_eV": 1.59}, "ground_state": {"method": "r²SCAN+U", "program": "dft", "energy_above_hull_meV_per_atom": 88, "magnetic_order": "ferromagnetic", "kind_of_order_is_decided_in_this_method": false}, "notes_on_the_results": {"notes": ["HSE06 puts the conduction bottom near k = (0.25, 0.5, 0.5), so the electrons' masses may differ from these.", "The gap of these bands, 1.02 eV, is well under HSE06's, 2.31, but HSE06 can overstate the gaps of such compounds, so either may be the nearer.", "The remaining notes are on the crystal's structure and ground state.", "The crystal's relaxation began in space group Cm with 12 atoms in the primitive cell, and didn't keep that symmetry."], "on_the_method": {"known_error": "We have no test on magnets or on bands as narrow as its electrons' and holes', whose masses depend strongly on the functional and the U, and whose real carriers often hop as small polarons."}}, "run_times": {"this_property": ["r²SCAN+U single point with band energies, 4 runs (12 atoms, 288 k-points, spin-polarised): from 35 s (bands at 196 k-points) to 55 s (bands at 320 k-points) on 16 vCPUs (AMD EPYC), summing to 2.7 min.", "BoltzTraP2, band interpolation and Boltzmann transport (12 atoms, 7 bands, 466 irreducible k-points): 6 s on 4 vCPUs (AMD EPYC).", "Together these used 43 vCPU-minutes."]}}